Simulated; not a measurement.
{"series": "Core levels after adsorption of the compounds MF4 on α-cristobalite SiO₂(101) with 4.9 single silanols per nm²", "what_changes": "the central atom M", "about": "These values are gathered from the members' own records, and the series may have further members that aren't given here. A pair of members is compared in the methods that have both. The methods disagree on it if two put it in opposite orders, each by more than any stated margin, and it's otherwise too close to tell if one is within that margin. Signs are counted likewise. A percentage is null where the mean size is within the margin. Agreement between methods doesn't show that they're right.", "quantities": [{"quantity": "shift of the named atom's line from the free molecule's, in eV", "methods_and_checks": ["Plane-wave PAW DFT in VASP 6.6.1, as the difference of total energies with and without a core hole, corrected on a surface for the hole's periodic images. Each functional takes the same structure, which r²SCAN+rVV10 in our DFT code relaxed, mostly from a learned potential's proposal. Each element's binding energies are tied to one measured line, so the functionals' agreement on their size shows little, and it's their changes between members that test them. The runs have a frozen core, and on our test molecules r²SCAN's 2p shifts of Al, Si, P and S were on average 6 to 7% larger than all-electron PySCF's, by up to 0.6 eV, and some metals' were off by as large a share or more. A small shift whose initial- and final-state parts nearly cancel can be off by a larger one. A member with unlike atoms of an element gives the sort that its note names. Unless the quantity names an element, that atom can be of another element from one member to the next, as the one that binds comes first. Outside metals each face has its own zero, its vacuum level, so a change of binding energy between faces includes that of their potentials, and spectra wouldn't show it as it stands. Members can differ in their site and coverage, and their own records have the known errors."], "members": [{"member": "TiF4", "note": "2p3/2 of Ti in TiF4, bonded to 4 F, and to 2 O of the surface; counted from free TiF4's Ti bonded to 4 F; its own record has a doubt; its sort is unchecked against measurements. Its energy was slow to settle, probably as electrons drifted into a level that the hole pulls down, so every functional's value may include some or all of that transfer. Its values, but for PBEsol's, are from a second start, which stops sooner, with less transfer of electrons, and where a transfer is real the first may be the better.", "HSE06": -1.38, "PBEsol": -1.55}, {"member": "GeF4", "note": "3d5/2 of Ge in GeF4, bonded to 4 F, and to O of the surface; counted from free GeF4's Ge bonded to 4 F; its own record has a doubt; its sort is unchecked against measurements", "r²SCAN": -1.77, "HSE06": -1.73, "PBEsol": -1.83}, {"member": "ZrF4", "note": "3d5/2 of Zr in ZrF4, bonded to 4 F, and to 2 O of the surface; counted from free ZrF4's Zr bonded to 4 F; its sort is unchecked against measurements", "r²SCAN": -1.41, "HSE06": -1.42, "PBEsol": -1.47}, {"member": "SnF4", "note": "3d5/2 of Sn in SnF4, bonded to 4 F, and to 2 O of the surface; counted from free SnF4's Sn bonded to 4 F; its sort is unchecked against measurements", "r²SCAN": -2.18, "HSE06": -2.17, "PBEsol": -2.24}, {"member": "HfF4", "note": "4f7/2 of Hf in HfF4, bonded to 4 F, and to 2 O of the surface; counted from free HfF4's Hf bonded to 4 F; its sort is unchecked against measurements", "r²SCAN": -1.57, "HSE06": -1.59, "PBEsol": -1.63}]}, {"quantity": "F 1s binding energy from the clean face's vacuum level, in eV", "methods_and_checks": ["Plane-wave PAW DFT in VASP 6.6.1, as the difference of total energies with and without a core hole, corrected on a surface for the hole's periodic images. Each functional takes the same structure, which r²SCAN+rVV10 in our DFT code relaxed, mostly from a learned potential's proposal. Each element's binding energies are tied to one measured line, so the functionals' agreement on their size shows little, and it's their changes between members that test them. The runs have a frozen core, and on our test molecules r²SCAN's 2p shifts of Al, Si, P and S were on average 6 to 7% larger than all-electron PySCF's, by up to 0.6 eV, and some metals' were off by as large a share or more. A small shift whose initial- and final-state parts nearly cancel can be off by a larger one. A member with unlike atoms of an element gives the sort that its note names. Unless the quantity names an element, that atom can be of another element from one member to the next, as the one that binds comes first. Outside metals each face has its own zero, its vacuum level, so a change of binding energy between faces includes that of their potentials, and spectra wouldn't show it as it stands. Members can differ in their site and coverage, and their own records have the known errors."], "members": [{"member": "TiF4", "note": "1s of F in TiF4, bonded to Ti; its sort is unchecked against measurements", "r²SCAN": 690.93, "HSE06": 690.92, "PBEsol": 690.9}, {"member": "GeF4", "note": "1s of F in GeF4, bonded to Ge; the mean of 1 at 691.60 and 3 at 692.15 in r²SCAN; its own record has a doubt; its sort is unchecked against measurements", "r²SCAN": 692.01, "HSE06": 692.01, "PBEsol": 691.95}, {"member": "ZrF4", "note": "1s of F in ZrF4, bonded to Zr; its sort is unchecked against measurements", "r²SCAN": 690.93, "HSE06": 690.89, "PBEsol": 690.93}, {"member": "SnF4", "note": "1s of F in SnF4, bonded to Sn; the mean of 2 at 690.75 and 2 at 690.97 in r²SCAN; its sort is unchecked against measurements", "r²SCAN": 690.86, "HSE06": 690.82, "PBEsol": 690.83}, {"member": "HfF4", "note": "1s of F in HfF4, bonded to Hf; its sort is unchecked against measurements", "r²SCAN": 690.95, "HSE06": 690.91, "PBEsol": 690.96}], "agreement": {"margin": 0.1, "all methods": {"on_each_member's_sign": {"agree": 5, "disagree": 0}, "on_each_pair's_order": {"agree": 4, "disagree": 0, "too_close_to_tell": 6}}, "HSE06 against r²SCAN": {"on_each_member's_sign": {"agree": 5, "disagree": 0}, "on_each_pair's_order": {"agree": 4, "disagree": 0, "too_close_to_tell": 6}, "mean_difference": -0.026, "mean_absolute_difference_as_percent_of_the_mean_size": 0.0, "mean_absolute_difference_in_changes_between_members_as_percent_of_their_mean_size": 4.7}, "PBEsol against r²SCAN": {"on_each_member's_sign": {"agree": 5, "disagree": 0}, "on_each_pair's_order": {"agree": 4, "disagree": 0, "too_close_to_tell": 6}, "mean_difference": -0.022, "mean_absolute_difference_as_percent_of_the_mean_size": 0.0, "mean_absolute_difference_in_changes_between_members_as_percent_of_their_mean_size": 7.3}}}, {"quantity": "shift from the substrate's own line, of a surface atom that the species has changed, in eV", "methods_and_checks": ["Plane-wave PAW DFT in VASP 6.6.1, as the difference of total energies with and without a core hole, corrected on a surface for the hole's periodic images. Each functional takes the same structure, which r²SCAN+rVV10 in our DFT code relaxed, mostly from a learned potential's proposal. Each element's binding energies are tied to one measured line, so the functionals' agreement on their size shows little, and it's their changes between members that test them. The runs have a frozen core, and on our test molecules r²SCAN's 2p shifts of Al, Si, P and S were on average 6 to 7% larger than all-electron PySCF's, by up to 0.6 eV, and some metals' were off by as large a share or more. A small shift whose initial- and final-state parts nearly cancel can be off by a larger one. A member with unlike atoms of an element gives the sort that its note names. Unless the quantity names an element, that atom can be of another element from one member to the next, as the one that binds comes first. Outside metals each face has its own zero, its vacuum level, so a change of binding energy between faces includes that of their potentials, and spectra wouldn't show it as it stands. Members can differ in their site and coverage, and their own records have the known errors."], "members": [{"member": "TiF4", "note": "1s of surface O bonded to H and Si, and to Ti of the species; its sort is unchecked against measurements", "r²SCAN": 1.51, "HSE06": 1.55, "PBEsol": 1.45}, {"member": "GeF4", "note": "1s of surface O bonded to H and Si, and to Ge of the species; its own record has a doubt; its sort is unchecked against measurements", "r²SCAN": 1.61, "HSE06": 1.64, "PBEsol": 1.54}, {"member": "ZrF4", "note": "1s of surface O bonded to H and Si, and to Zr of the species; its sort is unchecked against measurements", "r²SCAN": 1.67, "HSE06": 1.7, "PBEsol": 1.6}, {"member": "SnF4", "note": "1s of surface O bonded to H and Si, and to Sn of the species; its sort is unchecked against measurements", "r²SCAN": 1.76, "HSE06": 1.78, "PBEsol": 1.66}, {"member": "HfF4", "note": "1s of surface O bonded to H and Si, and to Hf of the species; its sort is unchecked against measurements", "r²SCAN": 1.73, "HSE06": 1.75, "PBEsol": 1.66}], "agreement": {"margin": 0.1, "all methods": {"on_each_member's_sign": {"agree": 5, "disagree": 0}, "on_each_pair's_order": {"agree": 5, "disagree": 0, "too_close_to_tell": 5}}, "HSE06 against r²SCAN": {"on_each_member's_sign": {"agree": 5, "disagree": 0}, "on_each_pair's_order": {"agree": 5, "disagree": 0, "too_close_to_tell": 5}, "mean_difference": 0.028, "mean_absolute_difference_as_percent_of_the_mean_size": 1.7, "mean_absolute_difference_in_changes_between_members_as_percent_of_their_mean_size": 8.1}, "PBEsol against r²SCAN": {"on_each_member's_sign": {"agree": 5, "disagree": 0}, "on_each_pair's_order": {"agree": 5, "disagree": 0, "too_close_to_tell": 5}, "mean_difference": -0.074, "mean_absolute_difference_as_percent_of_the_mean_size": 4.5, "mean_absolute_difference_in_changes_between_members_as_percent_of_their_mean_size": 12.9}}}]}